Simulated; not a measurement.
{"formula": "Hg2IBr", "space_group": "I4mm", "property": "band gap", "method": {"name": "HSE06, without phonons or spin–orbit coupling, but for the values that name the coupling", "program": "dft", "known_error": ""}, "notes": ["HSE06's band edges were sought on its k-mesh, at points where the ground state's bands lie at or near their edges, and where its own levels pointed to a narrower gap. So a place that symmetry doesn't fix is usually taken from those bands, and is only rough.", "The change that spin–orbit coupling makes to the gap is from HSE06 made self-consistent with it.", "Coordinates of k are in the reciprocal axes of the conventional cell."], "values": {"band_gap_eV": 2.37, "gap_type": "indirect", "valence_top_at": "near k = (0.46, 0, 0)", "conduction_bottom_at": "near k = (0.01, 0, 0.61)", "least_direct_gap_eV": 3.04, "least_direct_gap_at": "near k = (0, 0, 0.67)", "band_gap_with_spin_orbit_eV": 2.25, "least_direct_gap_with_spin_orbit_eV": 2.96}, "structure": {"cell": {"a": 4.766, "c": 11.489}, "sites": [["Hg", "2a", 0, 0, 0], ["Hg", "2a", 0, 0, 0.2259], ["I", "2a", 0, 0, 0.4644], ["Br", "2a", 0, 0, 0.7732]], "relaxed_in": "r²SCAN+rVV10", "starting_structure": "a calculated one from the Open Quantum Materials Database"}, "ground_state": {"method": "r²SCAN+rVV10", "program": "dft", "energy_above_hull_meV_per_atom": 4, "band_gap_eV": 1.87, "band_gap_with_spin_orbit_eV": 1.75, "magnetic_order": "none"}, "run_times": {"this_property": ["HSE06 single point with band energies, 2 runs (4 atoms): 7 s (32 k-points, bands at 3 k-points) and 21 s (75 k-points, bands at 5 k-points) on 16 vCPUs (Intel Xeon).", "HSE06+SOC single point with band energies (4 atoms, 32 k-points, bands at 3 k-points): 87 s on 16 vCPUs (Intel Xeon).", "Together these used 31 vCPU-minutes."]}}